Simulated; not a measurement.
{"formula": "La2SeF4", "space_group": "R-3m", "property": "band gap", "method": {"name": "HSE06, without phonons or spin–orbit coupling, but for the values that name the coupling", "program": "dft"}, "notes": ["The change that spin–orbit coupling makes to the gap is from HSE06 made self-consistent with it.", "Coordinates of k are in the reciprocal axes of the conventional cell."], "values": {"band_gap_eV": 4.26, "gap_type": "direct", "valence_top_at": "zone-boundary point k = (0, 0, 1.5)", "conduction_bottom_at": "zone-boundary point k = (0, 0, 1.5)", "least_direct_gap_eV": 4.26, "band_gap_with_spin_orbit_eV": 4.12, "least_direct_gap_with_spin_orbit_eV": 4.12}, "structure": {"cell": {"a": 4.186, "c": 23.311}, "sites": [["La", "6c", 0, 0, 0.2429], ["Se", "3a", 0, 0, 0], ["F", "6c", 0, 0, 0.1389], ["F", "6c", 0, 0, 0.4317]], "relaxed_in": "r²SCAN", "starting_structure": "a calculated one, made by putting other elements into a structure from the Materials Project or the Crystallography Open Database and relaxing it with the learned potential PET-OMat"}, "ground_state": {"method": "r²SCAN", "program": "dft", "energy_above_hull_meV_per_atom": 0, "band_gap_eV": 3.39, "magnetic_order": "none"}, "notes_on_the_results": {"on_the_method": {"known_error": "In our tests on crystals other than halides to which it gave 4 to 6 eV, HSE06 missed 14 measured band gaps by 0.4 eV on average, nearly always too narrow, and 28 edges of absorption by as much, either way."}}, "run_times": {"this_property": ["HSE06 single point with band energies (7 atoms, 49 k-points, bands at 4 k-points): 8 s on 16 vCPUs (AMD EPYC).", "r²SCAN+SOC single point with band energies (7 atoms, 50 k-points, with a search for the band edges over many further k-points): 8 s on 16 vCPUs (AMD EPYC).", "HSE06+SOC single point with band energies (7 atoms, 49 k-points, bands at 1 k-point): 51 s on 16 vCPUs (AMD EPYC).", "Together these used 18 vCPU-minutes."]}}